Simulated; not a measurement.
{"material": "HfO2 with Ti on 6.25% of the cation sites, as a (001) film at +1% biaxial strain", "wanted": "its permittivity, stiffness and piezoelectric constants", "series": ["Fluorite oxides with 2 Ti on cation sites, in a cell of 32 formula units, as a (001) film at +1% strain: the host changes", "HfO2 with 2 X on cation sites, in a cell of 32 formula units, as a (001) film at +1% strain: the element X changes", "HfO2 with 2 Ti on cation sites, in a cell of 32 formula units, as a (001) film: the strain changes"], "method": "Plane-wave PAW DFT in our DFT code, at 0 K, in a neutral periodic cell of 32 formula units, Hf30Ti2O64, with a smooth cutoff centred at 570 eV (510 in HSE06). Structures were searched with the learned potential PET-MAD, and relaxed on the forces of r²SCAN+rVV10. The cations are in one fixed quasi-random arrangement. The search for the tetragonal phase leans against forms in which Hf and Zr lose their eighth bond, so such a form can lie lower. The film is a bulk cell with no surfaces, whose plane is held at this strain from the same composition's stress-free polar phase (positive is tensile). It can stretch and shear out of that plane. The other phases are clamped to that plane, each in the lowest of the orientations that fit it best. One that wasn't found may last in an orientation that fits less well. Values in r²SCAN, PBEsol and LDA are each relaxed again in that functional, on its own lattice. Gaps are between the last filled and the first empty level on four k-points that include Γ, after a search for lower electronic states, and HSE06's are on the r²SCAN+rVV10 structures. Optical permittivities and Born charges are by perturbation theory, on k-points that our DFT code refines. The ions' harmonic response, the stiffness and the Berry phases are by finite differences on the k-point (¼, ¼, ¼).", "definitions": "Permittivities are relative and at fixed strain, stiffnesses are at fixed field, and piezoelectric constants are the proper ones. All are those of one domain, with no part from moving walls, hopping defects or a change of phase. Axes 1, 2 and 3 are x, y and z, which lie along or near each cell's a, b and c. In the polar phase a is the long axis, and c points along the polarisation as counted from the fluorite structure. The tetragonal phase has a cell like the fluorite's, and its fourfold axis is that of its largest shift, which is usually a. d33f is along the normal of the film, with the plane across it clamped. A mean is a third of the trace. Stiffnesses are the slopes of the stress in the strained state, and C13 is that of σ3. The effective polar frequency is that at which one vibration with all the Born charges' strength would give the ions' part of the permittivity. The shifts are means along axis 3, for a field or a strain along it, and linearity is tested only there. Coordinations are Hoppe's effective ones.", "known_errors": ["Mean errors of r²SCAN+rVV10 against measurements at room temperature, with marks that were set beforehand: monoclinic and polar fluorites' static permittivity, 17% on 4 values (mark 25%); bulk yttria-stabilised zirconia's static permittivity, 21% on 4 values (mark 20%) and 44% on 1 change with doping, which misses; doped tetragonal and cubic films' static permittivity, 41% on 6 values (mark 25%), which misses; yttria-stabilised zirconia's optical permittivity, 9% on 1 value (mark 10%).", "For HfO2 and its alloys alone, the sizes were off by these amounts: static permittivity −31 to +145% (8 values).", "For ZrO2 and its alloys alone, the sizes were off by these amounts: static permittivity −11 to +27% (6 values); optical permittivity +9% (1 value).", "Laboratories differ by up to about half on these permittivities. Stiffnesses, piezoelectric constants, strained films and uncompensated vacancies weren't checked against measurements.", "Against denser k-meshes, in one or two doped cells, the semilocal permittivities, stiffnesses and e33 moved by 0.2% at most, and the shears' e by under 2%, but the one k-point splits tetragonal HfO2's two equal principal values by up to 6%.", "In 16 polar cells VASP, along our DFT code's patterns of shifts, differed on average by 2.9% in the ions' part of ε33, 3.7% in e33 and 0.6% in C33.", "In 3 doped hafnias, the standard deviation between two or three quasi-random arrangements was 0 to 2% in the monoclinic phase's mean static permittivity, 1 to 5% in the polar one's, 18 to 39% in the tetragonal one's and 7 to 43% in e33.", "In 5 doped zirconias, the standard deviation between two or three quasi-random arrangements was 0 to 1% in the monoclinic phase's mean static permittivity, 1 to 10% in the polar one's, 2 to 7% in the tetragonal one's and 3 to 32% in e33."], "phases": {"polar orthorhombic (Pca2₁)": {"mean_static_permittivity": {"r²SCAN+rVV10": 24.5, "r²SCAN": 25.1, "PBEsol": 26.1, "LDA": 24.2}, "static_permittivity_normal_to_the_film": {"r²SCAN+rVV10": 25.2, "r²SCAN": 26.2, "PBEsol": 26.3, "LDA": 23.6}, "static_permittivity_11_22_33": {"r²SCAN+rVV10": [21.0, 27.2, 25.2], "r²SCAN": [21.2, 28.0, 26.2], "PBEsol": [22.6, 29.5, 26.3], "LDA": [21.4, 27.5, 23.6]}, "mean_optical_permittivity": {"r²SCAN+rVV10": 4.85, "r²SCAN": 4.81, "PBEsol": 5.28, "LDA": 5.31}, "e33_C_per_m2": {"r²SCAN+rVV10": -2.07, "r²SCAN": -1.93, "PBEsol": -2.01, "LDA": -1.92}, "e31_C_per_m2": {"r²SCAN+rVV10": -3.2, "r²SCAN": -3.5, "PBEsol": -3.13, "LDA": -2.28}, "e32_C_per_m2": {"r²SCAN+rVV10": -2.11, "r²SCAN": -2.08, "PBEsol": -2.07, "LDA": -1.75}, "e15_C_per_m2": {"r²SCAN+rVV10": -0.6, "r²SCAN": -0.66, "PBEsol": -0.61, "LDA": -0.44}, "e24_C_per_m2": {"r²SCAN+rVV10": 0.48, "r²SCAN": 0.48, "PBEsol": 0.52, "LDA": 0.64}, "d33f_pm_per_V": {"r²SCAN+rVV10": -5.59, "r²SCAN": -5.19, "PBEsol": -5.7, "LDA": -5.12}, "C11_C22_C33_GPa": {"r²SCAN+rVV10": [285, 386, 377], "r²SCAN": [248, 383, 380], "PBEsol": [274, 367, 359], "LDA": [353, 399, 378]}, "C23_C13_C12_GPa": {"r²SCAN+rVV10": [109, 68, 89], "r²SCAN": [110, 59, 77], "PBEsol": [106, 69, 87], "LDA": [122, 102, 126]}, "C44_C55_C66_GPa": {"r²SCAN+rVV10": [91, 77, 124], "r²SCAN": [89, 68, 115], "PBEsol": [84, 71, 116], "LDA": [91, 88, 131]}, "gap_eV": {"r²SCAN+rVV10": 3.38, "r²SCAN": 3.4, "PBEsol": 3.0, "LDA": 3.01, "HSE06": 4.66}, "lattice_constants_A": {"r²SCAN+rVV10": [5.274, 5.048, 5.005], "r²SCAN": [5.295, 5.061, 5.023], "PBEsol": [5.271, 5.049, 5.001], "LDA": [5.222, 5.008, 4.951]}, "what_explains_them_in_r²SCAN+rVV10": {"angles_deg": [90.3, 90.0, 90.0], "volume_per_cation_site_A3": 33.31, "density_g_per_cm3": 10.085, "by_element": {"Ti": {"coordination": 5.6, "bond_A": 2.003, "bader_charge_e": 2.36, "mean_born_charge_e": 5.22, "shift_against_O_pm_per_MV_per_cm": 1.33, "shift_against_O_pm_per_percent_of_strain": -2.5}, "Hf": {"coordination": 6.7, "bond_A": 2.135, "bader_charge_e": 2.73, "mean_born_charge_e": 5.23, "shift_against_O_pm_per_MV_per_cm": 0.78, "shift_against_O_pm_per_percent_of_strain": -1.28}, "O": {"coordination": 3.3, "bond_A": 2.125, "bader_charge_e": -1.36, "mean_born_charge_e": -2.61}}, "mean_stress_in_the_plane_GPa": 4.3, "anions'_mean_polar_shift_A": 0.269, "effective_polar_frequency_per_cm": 288, "ions'_part_of_the_permittivity_33": {"linear": 20.4, "between fields of ±1 MV/cm": 20.4}, "with_the_ions_clamped": {"e33_C_per_m2": 0.61, "C33_GPa": 448}, "ions'_part_of_e33_C_per_m2": {"linear": -2.69, "between strains of ±0.5%": -2.69}}}, "tetragonal (P4₂/nmc)": {"not_found": "It relaxed to a structure nearer to the monoclinic phase. It ended 0.05 Å rms from the pure monoclinic phase, with 0 atoms over 0.7 Å from its sites, and 6% of the way to the Pbcn phase."}, "monoclinic (P2₁/c)": {"orientation": "It has its long axis (when stress-free) along the film's normal and its twofold axis in the film's plane.", "mean_static_permittivity": {"r²SCAN+rVV10": 19.2, "r²SCAN": 19.7, "PBEsol": 20.2, "LDA": 19.2}, "static_permittivity_normal_to_the_film": {"r²SCAN+rVV10": 15.7, "r²SCAN": 16.2, "PBEsol": 16.4, "LDA": 15.5}, "static_permittivity's_principal_values": {"r²SCAN+rVV10": [15.2, 21.0, 21.6], "r²SCAN": [15.7, 21.7, 21.8], "PBEsol": [16.0, 21.9, 22.7], "LDA": [15.1, 20.7, 21.8]}, "mean_optical_permittivity": {"r²SCAN+rVV10": 4.74, "r²SCAN": 4.7, "PBEsol": 5.12, "LDA": 5.15}, "gap_eV": {"r²SCAN+rVV10": 3.4, "r²SCAN": 3.37, "PBEsol": 3.01, "LDA": 3.03, "HSE06": 4.68}, "lattice_constants_A": {"r²SCAN+rVV10": [5.274, 5.048, 5.19], "r²SCAN": [5.295, 5.061, 5.223], "PBEsol": [5.271, 5.049, 5.208], "LDA": [5.222, 5.008, 5.157]}, "what_explains_them_in_r²SCAN+rVV10": {"angles_deg": [99.1, 90.0, 90.0], "volume_per_cation_site_A3": 34.12, "density_g_per_cm3": 9.847, "by_element": {"Ti": {"coordination": 5.8, "bond_A": 2.02, "bader_charge_e": 2.35, "mean_born_charge_e": 5.03, "shift_against_O_pm_per_MV_per_cm": 0.64}, "Hf": {"coordination": 6.8, "bond_A": 2.132, "bader_charge_e": 2.72, "mean_born_charge_e": 5.16, "shift_against_O_pm_per_MV_per_cm": 0.42}, "O": {"coordination": 3.4, "bond_A": 2.126, "bader_charge_e": -1.35, "mean_born_charge_e": -2.57}}, "mean_stress_in_the_plane_GPa": 4.0, "effective_polar_frequency_per_cm": 330, "ions'_part_of_the_permittivity_33": {"linear": 11.2, "between fields of ±1 MV/cm": 11.2}}}}, "changes": {"from": "HfO2 with Ti on 6.25% of the cation sites, as a (001) film at 0% biaxial strain", "the polar phase's static permittivity normal to the film": {"r²SCAN+rVV10": 1.6, "r²SCAN": 1.1, "PBEsol": 1.8, "LDA": 1.2, "methods_agree_on_the_sign": "yes"}, "the polar phase's e33, in C/m²": {"r²SCAN+rVV10": -0.5, "r²SCAN": -0.29, "PBEsol": -0.51, "LDA": -0.4, "methods_agree_on_the_sign": "yes"}, "the polar phase's d33 with its plane clamped, in pm/V": {"r²SCAN+rVV10": -1.65, "r²SCAN": -1.0, "PBEsol": -1.77, "LDA": -1.31, "methods_agree_on_the_sign": "yes"}, "the monoclinic phase's static permittivity normal to the film, with its long axis (when stress-free) along the film's normal and its twofold axis in the film's plane": {"r²SCAN+rVV10": 0.4, "r²SCAN": 0.4, "PBEsol": 0.4, "LDA": 0.4, "methods_agree_on_the_sign": "yes"}}, "r²SCAN+rVV10_structure_of_the_polar_phase": {"cell_A": [[10.549, 0.0, 0.0], [0.0, 10.097, 0.0], [-0.004, -0.049, 10.009]], "fractional_positions": {"Ti": "0.9776 0.9986 0.9969; 0.7722 0.4993 0.7441", "Hf": "0.9835 0.9913 0.5001; 0.0147 0.7615 0.7537; 0.0171 0.7596 0.2479; 0.9808 0.4909 0.9969; 0.9859 0.4924 0.5006; 0.0134 0.2579 0.7486; 0.0154 0.2566 0.2501; 0.7656 0.9901 0.7511; 0.7681 0.9933 0.2468; 0.7364 0.7563 0.9992; 0.7344 0.7587 0.4993; 0.7676 0.4908 0.2517; 0.7321 0.2601 0.9975; 0.7359 0.2611 0.5046; 0.4854 0.9899 0.0000; 0.4849 0.9918 0.5008; 0.5137 0.7548 0.7480; 0.5171 0.7564 0.2503; 0.4833 0.4896 0.0020; 0.4846 0.4916 0.5017; 0.5158 0.2587 0.7513; 0.5180 0.2573 0.2526; 0.2649 0.9918 0.7527; 0.2670 0.9895 0.2508; 0.2329 0.7583 0.0021; 0.2331 0.7579 0.5014; 0.2642 0.4922 0.7510; 0.2656 0.4896 0.2499; 0.2342 0.2543 0.9983; 0.2349 0.2570 0.5002", "O": "0.8629 0.8544 0.8727; 0.8844 0.8554 0.6232; 0.8648 0.8557 0.3716; 0.8923 0.8626 0.1185; 0.9302 0.5896 0.8172; 0.8152 0.5887 0.5756; 0.9333 0.5910 0.3229; 0.8179 0.5915 0.0742; 0.8562 0.3633 0.8683; 0.8868 0.3581 0.6235; 0.8670 0.3546 0.3738; 0.8854 0.3527 0.1211; 0.9336 0.0897 0.8278; 0.8189 0.0924 0.5754; 0.9338 0.0899 0.3216; 0.8187 0.0883 0.0648; 0.6139 0.8852 0.8742; 0.6351 0.8942 0.6251; 0.6160 0.8935 0.3747; 0.6390 0.8904 0.1242; 0.6864 0.6453 0.8152; 0.5657 0.6621 0.5670; 0.6837 0.6578 0.3211; 0.5679 0.6583 0.0683; 0.6074 0.3857 0.8816; 0.6408 0.3985 0.6339; 0.6172 0.3935 0.3801; 0.6353 0.3934 0.1288; 0.6815 0.1552 0.8215; 0.5680 0.1622 0.5696; 0.6860 0.1598 0.3216; 0.5691 0.1561 0.0740; 0.3626 0.8555 0.8757; 0.3847 0.8560 0.6265; 0.3660 0.8544 0.3763; 0.3889 0.8559 0.1255; 0.4326 0.5892 0.8209; 0.3169 0.5906 0.5717; 0.4341 0.5878 0.3197; 0.3150 0.5890 0.0714; 0.3600 0.3564 0.8759; 0.3860 0.3567 0.6262; 0.3659 0.3555 0.3763; 0.3855 0.3531 0.1259; 0.4334 0.0899 0.8219; 0.3170 0.0894 0.5710; 0.4346 0.0896 0.3216; 0.3167 0.0879 0.0695; 0.1084 0.8985 0.8834; 0.1337 0.8939 0.6294; 0.1156 0.8933 0.3783; 0.1407 0.8865 0.1310; 0.1806 0.6610 0.8210; 0.0662 0.6601 0.5724; 0.1829 0.6576 0.3220; 0.0662 0.6552 0.0704; 0.1106 0.3920 0.8743; 0.1357 0.3931 0.6249; 0.1153 0.3925 0.3748; 0.1344 0.3857 0.1240; 0.1830 0.1613 0.8169; 0.0667 0.1592 0.5699; 0.1833 0.1589 0.3184; 0.0630 0.1445 0.0666"}}, "run_times": ["one phase's search with PET-MAD, and its r²SCAN+rVV10 relaxations in our DFT code, 3 runs (96 atoms): 227 to 421 s each on 4 vCPUs (AMD EPYC).", "one phase's search with PET-MAD, and its r²SCAN+rVV10 relaxations in our DFT code, 3 runs (96 atoms): 167 to 474 s each on 8 vCPUs (AMD EPYC).", "one phase's r²SCAN+rVV10 relaxations in our DFT code as a clamped film, with starts and steps from PET-MAD, 3 runs (96 atoms): 172 to 550 s each on 8 vCPUs (AMD EPYC, Intel Xeon).", "r²SCAN+rVV10 relaxations and responses to fields and strains, for 2 phases, in our DFT code (96 atoms): 5,157 s on 16 vCPUs (Intel Xeon).", "the phases relaxed again in r²SCAN, in our DFT code, with steps from PET-MAD (96 atoms): 247 s on 8 vCPUs (Intel Xeon).", "r²SCAN relaxations and responses to fields and strains, for 2 phases, in our DFT code (96 atoms): 2,709 s on 16 vCPUs (Intel Xeon).", "the phases relaxed again in PBEsol, in our DFT code, with steps from PET-MAD (96 atoms): 172 s on 8 vCPUs (Intel Xeon).", "PBEsol relaxations and responses to fields and strains, for 2 phases, in our DFT code (96 atoms): 2,471 s on 16 vCPUs (Intel Xeon).", "the phases relaxed again in LDA, in our DFT code, with steps from PET-MAD (96 atoms): 442 s on 8 vCPUs (Intel Xeon).", "LDA relaxations and responses to fields and strains, for 2 phases, in our DFT code (96 atoms): 1,865 s on 16 vCPUs (Intel Xeon).", "HSE06 single points in our DFT code, with a search for lower electronic states (96 atoms): 22 s on one H100."]}